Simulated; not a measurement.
{"step": "Ir(C2H4)2(acac)* + O* → Ir(C2H4)2* + CH3C(O)2CHC(CH3)O*", "covered_by": "O*, 12 in the cell, or 7.4 a nm²", "abbreviations": {"acac": "acetylacetonate, C5H7O2"}, "face": "Ir(111)", "about": "Part of a network of reactions for the thermal atomic layer deposition of Ir on itself. The slab was cut from the crystal at rev-vdW-DF2's lattice (a = 3.859 Å), and is 11.1 Å thick, with its lowest 67% of atoms held. In rev-vdW-DF2's tests of this slab with Cl, CO and an adatom, a finer k-mesh than the energies' moved an energy of adsorption by up to 0.02 eV (1.0%), a wider cell (where the site was the same) by 0.05 eV (2.3%), and more held layers by 0.06 eV (2.9%), where the percentages are of those energies' mean size.", "method": "Plane-wave PAW DFT in our DFT code. rev-vdW-DF2 made the structures and vibrations, from starts that learned potentials proposed, and r²SCAN+rVV10, optB88-vdW and RPBE are single points on those structures. optB88-vdW is close kin to rev-vdW-DF2, so their agreement shows little. RPBE has no dispersion, so it binds large fragments too weakly, to the slab and to each other. A star marks what is adsorbed. Energies are electronic, with no zero-point energy unless they say so. PET-MAD ran with D3 dispersion. The slab is Ir150, with its lowest 100 atoms held, in a cell of 1.61 nm² by 30 Å, with a dipole correction. Its k-mesh is 2×2 shifted for structures and 3×3 shifted for energies, which are extrapolated from a Gaussian smearing of 0.2 eV. Each energy had a search for lower electronic states. rev-vdW-DF2's also tested for a magnet, and the other methods have spin only where it found one. In a bond or a structure the slab's atoms are marked (s) and the layer's (l), and z is from the slab's highest atom under the layer alone. Atoms count as bonded within 1.22 times the sum of their covalent radii plus 0.1 Å, and hollows of different stacking aren't told apart. Wavenumbers are with the slab held still, so by the reduced mass the stretch of a bond to one of its atoms is too low, by up to about half where that atom is much the lighter. The layer is held still too, so the stretch of a heavy atom's bond to one of its light atoms can be several times too low. The layer's copies are spectators, and whatever the equation names is added to them. Every structure has that same count, which stay whole on the slab but are arranged anew, and its energy is taken against the layer alone, as its own search arranged it, which needn't be the lowest way. What is added can squeeze the spectators into the rest of a small cell, which can cost more than on a wide face at this coverage. Only a metal atom that is added, bare or in a complex, may bond to spectators, and not if one of its ligands is their like. Any other bond to one counts as another species, and so as another step. Whether such a layer would form, or last at a process's temperature, isn't tested here. Each reactant and product is at its lowest found, in a cell of its own with the whole layer. But Ir(C2H4)2(acac)* was sought by landing the free molecule, so a lower form may lie behind a barrier. A path may pass through such a form, and the values still count from the given one.", "the_layer_alone_in_rev-vdW-DF2": {"copies_by_their_bonds": {"O to 3 Ir": 12}}, "search": "The learned potential PET-MAD began 64 scans, and refined the lowest. DFT tried 2 of its lowest paths, and a lower one may exist. Moves between sites, of the spectators too, are taken to be faster than the step.", "known_errors": ["Against 15 barriers of small molecules on Ru, Rh, Ir and NiAl, derived from measurements (three are those of functionals that match molecular beams, one of them RPBE), the mean absolute error was 0.41 eV (46% of the mean size) in rev-vdW-DF2, 0.50 (55%) in r²SCAN+rVV10, 0.35 (39%) in optB88-vdW and 0.16 (18%) in RPBE. On average rev-vdW-DF2 put the 7 from the gas 0.56 eV (77%) too low, the 5 splittings on the surface 0.29 eV (31%) too low and the 3 recombinations 0.28 eV (22%) too high. In rev-vdW-DF2, 29 differences between them of over 0.2 eV (0.87 on average) were 58% off, and 86% had the right sign. So rev-vdW-DF2 missed our pass mark (0.2 eV and 25%, with differences under 50% off and 85% right in sign). RPBE met it. Trends between faces are barely tested. No measured case had a halogen, a precursor or a large ligand, or was on Mo or a silicide.", "In all 26 whole reactions that were checked against tabulated enthalpies (of metal halides, carbonyls and RuO₄), all four methods put the way from the gaseous precursor to the film too far uphill, by a mean 1.6 to 1.9 eV a molecule (47% to 57% of the mean size). Their spread doesn't show this error, and how it's shared among the steps is unknown.", "That check is of clean faces. Among spectators only two values were checked, water's binding among O on Ru and CO's barrier to burning among O on Rh (with 0.44 of a layer, against the measured 0.5), and the mean absolute error was 0.18 eV (20% of the mean size) in rev-vdW-DF2, 0.33 (37%) in r²SCAN+rVV10, 0.18 (21%) in optB88-vdW and 0.27 (30%) in RPBE. These are too few for a pass.", "A lower arrangement may exist. A fragment that is no step's reactant has seldom had such a start.", "Of 161 random states and tops on covered faces, a search twice as long from another seed found one lower by over 0.1 eV for 29 (18%), by 1.12 eV at most, and only a higher one for 25. It found one for 1 of the 2 that had none.", "In 14 random cases with no spin in the narrower cells, VASP's r²SCAN+rVV10 gave the saddles' heights over their two ends within 0.008 eV of this program's on average (1.0% of their mean size), and 0.04 eV at worst."], "outcome": "On the lowest proposed path DFT couldn't converge this step's saddle, so the barrier is only an estimate, which may be too high or too low. The top is no stationary point: DFT relaxed it with its reacting coordinates held where PET-MAD's path was highest, and with springs on any other bond within the adsorbate that was about to part. ", "in_rev-vdW-DF2": {"apart": {"Ir(C2H4)2(acac)*": "Ir to 2 Ir; C to 1 Ir (×2); O to 1 Ir", "O*": "O to 3 Ir"}, "at_the_top": {"bonds_to_the_slab_Å": {"Ir1–Ir(s)": [2.61, 2.62, 2.88], "O19–Ir(s)": [2.17], "C20–Ir(s)": [2.17], "O27–Ir(s)": [2.21], "O28–Ir(s)": [2.0, 2.13, 2.16]}, "own_bonds_Å": {"Ir1–C2": 2.17, "Ir1–C5": 2.15, "C2–C5": 1.41, "Ir1–C8": 2.12, "Ir1–C11": 2.17, "C8–C11": 1.42, "C14–C18": 1.5, "C18–O19": 1.27, "C18–C20": 1.48, "C20–C22": 1.53, "C22–C23": 1.51, "C22–O27": 1.29}, "bader_charge_e": -0.59, "bader_charges_e": {"Ir1": 0.38, "C2": -0.08, "C5": -0.09, "C8": -0.09, "C11": -0.08, "C14": 0.0, "C18": 0.8, "O19": -1.05, "C20": -0.13, "C22": 0.88, "C23": 0.03, "O27": -1.04, "O28": -0.81}, "work_function_eV": {"the_layer_alone": 6.26, "with_it": 4.81}, "to_the_nearest_spectators_Å": ["H6–O(l) 2.53", "O28–O(l) 2.66", "H6–O(l) 2.66"], "structure_Å": "Ir1 0.00 0.00 2.13; C2 -1.19 -0.85 3.73; H3 -0.99 -0.35 4.68; H4 -2.24 -0.87 3.43; C5 -0.29 -1.82 3.24; H6 -0.64 -2.64 2.61; H7 0.66 -2.00 3.74; C8 0.96 1.11 3.67; H9 1.02 0.51 4.58; H10 1.91 1.50 3.31; C11 -0.25 1.78 3.34; H12 -0.22 2.66 2.70; H13 -1.11 1.72 4.00; C14 -7.28 -0.46 3.36; H15 -8.13 0.16 3.05; H16 -7.57 -1.52 3.36; H17 -7.00 -0.15 4.38; C18 -6.13 -0.23 2.43; O19 -5.47 -1.24 2.02; C20 -5.77 1.16 2.07; H21 -6.45 1.88 2.54; C22 -4.31 1.44 2.44; C23 -4.13 2.27 3.69; H24 -4.45 1.70 4.58; H25 -4.73 3.19 3.62; H26 -3.07 2.55 3.80; O27 -3.43 0.55 2.13; O28 -3.74 2.63 1.20; Ir(s) 0.48 -1.31 -0.08; Ir(s) -0.85 1.03 -0.12; Ir(s) 1.79 1.01 0.11; Ir(s) -4.95 -1.30 -0.09; Ir(s) -6.25 1.05 -0.04; Ir(s) -3.51 0.93 -0.06; Ir(s) -5.01 3.47 -0.08; Ir(s) -2.12 3.37 -0.03; O(l) 0.53 -4.36 1.17; O(l) -4.91 5.02 1.27; O(l) -2.21 -4.32 1.29"}}, "notes": ["Some of the clean face's values are from a cell of another width."], "doubts": ["Some of these results are doubtful; see the notes after them."], "notes_on_the_results": {"doubts": ["On PET-MAD 23 of 112 starts of Ir(C2H4)2(acac)* on the clean face broke up, so it may split as it lands. Its state is only the lowest that stayed whole."]}, "run_times": ["a search for a fragment's layers with the learned potential PET-MAD (179 atoms): 2,130 s on 16 vCPUs (AMD EPYC).", "anneals by molecular dynamics, and relaxations with a learned potential, and not DFT (162 atoms): 146 s on one shared H100.", "relaxations with a learned potential, and not DFT (162 atoms): 1 s on one shared H100.", "rev-vdW-DF2 relaxation of a slab in our DFT code, 4 runs (162 atoms): 179 to 242 s each on 16 vCPUs (AMD EPYC).", "a run of our DFT code that needed more memory, 3 runs (162 to 190 atoms): 199 to 1,134 s each on 16 vCPUs (AMD EPYC, Intel Xeon).", "rev-vdW-DF2 single point on a slab in our DFT code, with a search for lower electronic states, 3 runs (162 to 190 atoms): 805 to 1,369 s each on 32 vCPUs (Intel Xeon).", "a search for a fragment's poses with the learned potential PET-MAD (177 atoms): 3,212 s on 16 vCPUs (AMD EPYC).", "a search for a step's saddles with the learned potential PET-MAD, 2 runs (178 to 190 atoms): 8,814 to 11,996 s each on 16 vCPUs (AMD EPYC).", "a search for a fragment's poses among spectators with the learned potential PET-MAD (189 atoms): 2,689 s on 16 vCPUs (Intel Xeon).", "rev-vdW-DF2 search for a saddle and its ends in our DFT code, with the learned potential PET-MAD choosing the steps (190 atoms): 5,043 s on 16 vCPUs (AMD EPYC).", "r²SCAN+rVV10 single point on a slab in our DFT code, with a search for lower electronic states, 2 runs (162 to 190 atoms): 565 to 582 s each on 16 vCPUs (AMD EPYC).", "optB88-vdW single point on a slab in our DFT code, with a search for lower electronic states, 2 runs (162 to 190 atoms): 315 to 644 s each on 16 vCPUs (AMD EPYC, Intel Xeon).", "RPBE single point on a slab in our DFT code, with a search for lower electronic states, 2 runs (162 to 190 atoms): 199 to 204 s each on 16 vCPUs (AMD EPYC, Intel Xeon).", "rev-vdW-DF2 single point on a slab in our DFT code, with a search for lower electronic states (162 atoms): 308 s on 16 vCPUs (Intel Xeon).", "rev-vdW-DF2 force constants of an adsorbate by finite differences in our DFT code, 5 runs (190 atoms): 1,803 to 5,425 s each on 16 vCPUs (AMD EPYC, Intel Xeon)."]}